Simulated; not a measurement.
{"formula": "Cs2HfF6", "space_group": "P-3m1", "property": "relaxed structure and ground state", "method": {"name": "B3LYP", "program": "dft", "in_general": "The crystal is relaxed with density functional theory in a plane-wave PAW code, using B3LYP, a hybrid functional that was fitted to molecules, with a fifth of exact exchange, with spin. DFT starts from a learned potential's guess (PET-MAD or PET-OMat) where that lies near the starting structure, and from the starting structure too where the guess goes far. A few collinear magnetic orders are tried wherever a moment survives, and the relaxation keeps the starting symmetry unless such an order lowers it. All this is at 0 K, for perfectly ordered crystals, without zero-point energy, spin–orbit coupling, a Hubbard U or long-range dispersion forces. Here r²SCAN relaxes each crystal first and searches its magnetic orders. B3LYP then relaxes it again on a coarser k-mesh, and its energy is corrected to the usual mesh by the change that r²SCAN shows between the two. In HSE06, where we tested it, that leaves an error of about 2 meV per atom in an insulator, and up to 20 in a metal. Where both functionals give a crystal no moments and a gap of over 0.15 eV, and r²SCAN shows that the coarser mesh displaces its structure, that is corrected in the same way."}, "structure": {"cell": {"a": 6.524, "c": 5.168}, "sites": [["Cs", "2d", "1/3", "2/3", 0.3147], ["Hf", "1a", 0, 0, 0], ["F", "6i", 0.1487, 0.8513, 0.7837]], "relaxed_in": "B3LYP", "starting_structure": "a measured one from the Crystallography Open Database", "before_relaxation": {"space_group": "P-3m1", "cell": {"a": 6.39, "c": 5}, "sites": [["Cs", "2d", "1/3", "2/3", 0.308], ["Hf", "1a", 0, 0, 0], ["F", "6i", 0.16, 0.84, 0.802]]}}, "values": {"volume_Å3_per_atom": 21.17, "density_g_per_cm3": 4.87, "formation_energy_eV_per_atom": -3.712, "band_gap_eV": 9.45, "least_direct_gap_eV": 9.45, "magnetic_order": "none"}, "measured": ["Measured at an unlisted temperature: a = 6.390 Å and c = 5.000 Å (Bode and Teufer, Zeitschrift für anorganische und allgemeine Chemie 283, 18, 1956; COD 1534289). The relaxed volume is 7.7% larger. In the measured cell, the relaxed fractional coordinates put every atom within 0.16 Å of its measured place."], "notes_on_the_results": {"notes": ["Relaxed Cs₂HfF₆: space group P-3m1, 9 atoms in the primitive cell, 21.17 Å³ per atom, 4.87 g/cm³", "Neighbours: Cs has 12 F (3 at 3.20, 6 at 3.31 and 3 at 3.45 Å) [CsF₁₂ anticuboctahedron]. Hf has 6 F at 2.02 Å [HfF₆ octahedron]. F has 1 Hf at 2.02 Å and 4 Cs (1 at 3.20, 2 at 3.31 and 1 at 3.45 Å).", "DFT ends in this structure both from the starting structure and from a learned potential's guess.", "Formation energy: −3.712 eV per atom, from bcc Cs (space group Im-3m), hcp Hf (space group P6_3/mmc) and F₂ molecules.", "Magnetism: no moments.", "r²SCAN had relaxed the crystal to 19.54 Å³ per atom.", "Band gap (B3LYP): 9.45 eV, direct, at Γ. On this structure r²SCAN's gap is 7.97 eV, and direct."]}, "run_times": {"this_calculation": ["r²SCAN single point, 5 runs (9 atoms): from 2 s (36 k-points) to 6 s (60 k-points, spin-polarised) on 4 vCPUs (AMD EPYC), summing to 23 s.", "r²SCAN relaxation, 2 runs (9 atoms, 4 steps): 7 s (36 k-points) and 10 s (60 k-points) on 4 vCPUs (AMD EPYC).", "B3LYP relaxation (9 atoms, 36 k-points, 6 steps): 59 s on 16 vCPUs (AMD EPYC).", "r²SCAN single point with band energies, 2 runs (9 atoms, 60 k-points): 3 s (bands at 9 k-points) and 5 s (bands at 52 k-points) on 4 vCPUs (AMD EPYC).", "B3LYP single point with band energies (9 atoms, 36 k-points, bands at 1 k-point): 21 s on 16 vCPUs (AMD EPYC).", "Together these used 25 vCPU-minutes."]}}